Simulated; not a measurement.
{"formula": "LiUI6", "space_group": "P-31m", "property": "refractive index and optical absorption", "method": {"name": "r²SCAN+rVV10 by independent particles, moved to HSE06's gap, without excitons, local fields, phonons or spin–orbit coupling", "program": "dft", "known_error": "We have no test on magnets, and in our tests on 54 other crystals with direct gaps over 1.2 eV, it missed the refractive index measured below the gap by 3% on average."}, "notes": ["Spin–orbit coupling, which is left out, splits a partly filled f shell, and may change the gap and this spectrum markedly.", "The onsets share the error of HSE06's gap. We have no test on such magnets, and in our tests on four magnetic dioxides of actinides HSE06 missed the measured gap by 0.3 eV on average.", "The remaining notes are on the crystal's structure and ground state.", "A partly filled 5f shell has several states in r²SCAN, and a calculation can end in one that is up to 0.1 eV per atom above the lowest, with another gap and another ranking of the magnetic orders.", "The ground state's moments on uranium are the spins alone, without the orbital moments that spin–orbit coupling brings. The real moments on uranium, and their order, may be quite different, or they may vanish.", "r²SCAN puts the filled 5f levels of uranium too high and the empty ones too low, so the real gap may be much wider than r²SCAN's, as it was by 1.5 to 2 eV in our tests of three dioxides.", "r²SCAN+rVV10 can choose the wrong magnetic order, or give one to a crystal that really has none."], "caution": "Some of these results are doubtful; see the notes after them.", "values": {"refractive_index_at_long_wavelengths": 2.29, "electronic_permittivity": 5.23, "refractive_index_at_589_nm": 2.74, "refractive_index_at_589_nm_by_polarisation": {"across c": 2.62, "along c": 2.97}, "birefringence_at_long_wavelengths": 0.044, "birefringence_at_589_nm": 0.412, "abbe_number": null, "onset_of_direct_absorption_at_1_per_μm_eV": 1.82, "onset_above_band_gap_eV": 0.14, "onset_of_direct_absorption_at_10_per_μm_eV": 2.23, "direct_absorption_at_589_nm_per_μm": 6.0, "efficiency_of_an_ideal_solar_cell_0.5_μm_thick_by_direct_absorption_percent": 24.3}, "structure": {"cell": {"a": 7.243, "c": 7.032}, "sites": [["Li", "1a", 0, 0, 0], ["U", "1b", 0, 0, 0.5], ["I", "6k", 0.325, 0, 0.2532]], "relaxed_in": "r²SCAN+rVV10", "starting_structure": "a calculated one from the Alexandria database"}, "ground_state": {"method": "r²SCAN+rVV10", "program": "dft", "energy_above_hull_meV_per_atom": 0, "magnetic_order": "antiferromagnetic"}, "notes_on_the_results": {"notes": ["Every transition is moved up by 0.66 eV, which makes the least direct gap 1.72 eV, as in HSE06. The band gap in HSE06 is 1.68 eV, and without phonons nothing is absorbed between the two.", "The transition across r²SCAN+rVV10's least direct gap is forbidden or nearly so: its Kane energy 2|p|²/m is under 0.01 eV. No transition at that point up to 3.0 eV higher has a mean Kane energy of 1 eV.", "Some polarisation reaches 1 per μm at 1.80 eV, and at 2.04 eV all of them do, a spread of 0.24 eV. By axis, it is first reached at 1.81 eV across c and 2.04 eV along c.", "Up to 9 eV, the mean ε₂, smoothed by 0.1 eV, has peaks of 3.8 at 2.7 eV, 5.4 at 5.1 eV and 7.7 at 8.1 eV.", "Light of 589 nm lies above the direct gap, so the index there is the real part of a complex one, which we haven't tested and which can change fast with the wavelength. The mean index doesn't rise from 656 nm to 486, where it is 2.68 and 2.56, so it has no Abbe number.", "Sunlight (AM1.5G) offers 23.0 mA/cm² above the band gap of 1.68 eV, of which a film 500 nm thick on a mirror, with no reflection at its front, absorbs 19.2. With only the radiative loss of a perfect absorber with that gap, a film's efficiency would be 24.3%.", "In a magnet one shift for all transitions is crude, and those within an ion's own shell, which colour many such crystals, are missing. Local fields would lower the index and the absorption most for light polarised perpendicular to its chains. With uranium, spin–orbit coupling could lower the edge by anything from almost nothing to about 1.2 eV, and no value from this spectrum is corrected for that. If p, d or f levels of uranium and I form a band edge, spin–orbit coupling mixes them, which can brighten a weak or forbidden transition, though not one that parity forbids, and can shrink the spread between polarisations. r²SCAN+rVV10 misplaces the f levels of uranium, so the transitions from or to them are unreliable.", "The order of its spins splits polarisations that the given structure makes alike, so the spread of the onsets is unsure, and the birefringence may owe something to that order.", "The remaining notes are on the crystal's structure and ground state.", "The crystal's relaxation began in space group C2/m with 8 atoms in the primitive cell, and ended within 0.03 Å of the higher symmetry of space group P-31m."]}, "run_times": {"this_property": ["HSE06 single point with band energies, 2 runs (16 atoms, 12 k-points, bands at 8 k-points, spin-polarised): 13 min each on 32 vCPUs (Intel Xeon).", "PBEsol+U single point, 2 runs (16 atoms, 4 k-points, spin-polarised): 40 s to 2.4 min each on 4 vCPUs (Intel Xeon).", "PBEsol+U single point (16 atoms, 4 k-points, spin-polarised): 55 s on 16 vCPUs (AMD EPYC).", "PBEsol+U search for the lowest filling of the orbitals (16 atoms, 4 k-points, spin-polarised, light settings): 2.6 min on 4 vCPUs (Intel Xeon).", "r²SCAN+rVV10 single point with independent-particle optics, 2 runs (16 atoms, 64 k-points, spin-polarised): 91 s (1 k-point for the optics, 53 empty bands) and 22 min (131 empty bands, k·p interpolation between the k-points) on 16 vCPUs (AMD EPYC).", "Together these used 21 vCPU-hours."]}}